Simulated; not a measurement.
{"formula": "NiP4O12", "space_group": "C2/c", "property": "effective masses", "method": {"name": "r²SCAN+U without spin–orbit coupling or phonons, as the bare bands' conductivity masses, averaged over each edge's carriers at 300 K", "program": "The DFT code and BoltzTraP2 26.3.1"}, "notes": ["A carrier's mass is the harmonic mean over directions.", "The distance to the next band is the least at one k-point, among the states within 0.1 eV of the edge.", "A density-of-states mass is that of one band with both spins which would hold as many carriers.", "The moments are held in their order, which a real crystal may have lost at 300 K. Another order, even of nearly the same energy, can halve or double a heavy mass.", "These masses can depend strongly on the U, and with the same U two codes differed by a quarter in one of our tests. Real carriers in such a crystal may hop as small polarons, which are left out.", "Coordinates of k are in the reciprocal axes of the conventional cell.", "The remaining notes are on the crystal's structure and ground state.", "In our tests on oxides, the gap in r²SCAN with a U missed measured ones by 0.5 eV on average, and was about as often too wide as too narrow.", "r²SCAN+U can choose the wrong magnetic order, or give one to a crystal that really has none."], "caution": "Some of these results are doubtful; see the notes after them.", "structure": {"cell": {"a": 12.362, "b": 7.676, "c": 10.018, "beta": 116.48}, "sites": [["Ni", "4c", 0.25, 0.25, 0], ["P", "8f", 0.0111, 0.2497, 0.0159], ["P", "8f", 0.1812, 0.0133, 0.6861], ["O", "8f", -0.0029, 0.4177, 0.411], ["O", "8f", 0.0675, 0.1119, 0.1505], ["O", "8f", 0.0787, 0.2366, 0.9235], ["O", "8f", 0.1216, 0.1781, 0.5793], ["O", "8f", 0.2356, 0.0664, 0.8437], ["O", "8f", 0.232, 0.4282, 0.8617]], "relaxed_in": "r²SCAN+U (U = 2.4 eV on Ni)", "starting_structure": "a calculated one from the Materials Project"}, "values": {"electron_mass_mₑ": 15, "electron_masses_by_direction_mₑ": {"at 15° from c": 8.3, "along b": 19, "at 15° from the normal to the bc plane": 35}, "electron_density_of_states_mass_mₑ": 10, "effective_density_of_conduction_states_at_300_K_per_cm3": 8.3e+20, "conduction_bottom_at": "near k = (1, 0.22, 0)", "distance_to_the_next_conduction_band_of_its_spin_eV": 0.0, "distance_to_the_conduction_bottom_of_the_other_spin_eV": 0.47, "hole_mass_mₑ": 4.4, "hole_masses_by_direction_mₑ": {"normal to the ab plane": 2.4, "along a": 7.0, "along b": 8.9}, "hole_density_of_states_mass_mₑ": 4.7, "effective_density_of_valence_states_at_300_K_per_cm3": 2.6e+20, "valence_top_at": "near k = (0.19, 0.03, −0.15)", "distance_to_the_next_valence_band_of_its_spin_eV": 0.02, "distance_to_the_valence_top_of_the_other_spin_eV": 0.37}, "ground_state": {"method": "r²SCAN+U", "program": "dft", "energy_above_hull_meV_per_atom": 122, "magnetic_order": "ferromagnetic"}, "notes_on_the_results": {"notes": ["HSE06 puts the conduction bottom at zone-boundary point k = (1, 0, 0), so the electrons' masses may differ from these.", "HSE06 puts the valence top at Γ, so the holes' masses may differ from these.", "The gap of these bands, 0.89 eV, is well under HSE06's, 2.35, but HSE06 can overstate the gaps of such compounds, so either may be the nearer."], "on_the_method": {"known_error": "We have no test on magnets or on bands as narrow as its electrons' and holes', whose masses depend strongly on the functional and the U, and whose real carriers often hop as small polarons."}}, "run_times": {"this_property": ["r²SCAN+U single point with band energies, 7 runs (34 atoms, 96 k-points, spin-polarised): from 23 s (bands at 5 k-points) to 2.2 min (bands at 320 k-points) on 16 vCPUs (AMD EPYC), summing to 10 min.", "BoltzTraP2, band interpolation and Boltzmann transport (34 atoms, 13 bands, 562 irreducible k-points): 27 s on 4 vCPUs (AMD EPYC).", "Together these used 2.8 vCPU-hours."]}}